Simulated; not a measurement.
{"material": "amorphous SiO₂/largely crystalline HfO₂ with an oxide layer of 75% Ti and 25% Mo", "family": "dipole layers between amorphous silica and largely crystalline hafnia", "design": {"dopant": "Ti", "codopant": "Mo", "share": 25}, "added_cations_1e14_per_cm2": {"Mo": 1.81, "Ti": 5.44}, "method": "Learned potentials made this structure. NEP89 quenched the two films, and PET-MAD relaxed them, and then, with every mass set to 25 u, melted the middle of the stack at 5000 K, held it at 3200 K for 4.5 ps, cooled it to 1400 K in 9 ps and then to 100 K, and relaxed it. r²SCAN at 500 eV (PAW, Γ point, dipole correction) then relaxed it for up to 12 steps, towards 0.12 eV/Å. Atoms tagged 0 stayed where the potentials put them, and those tagged 2 moved as one body. The undoped stacks' and crystalline oxides' values were calculated beforehand in the DFT code, with the same PAW files. A threshold shift is the vacuum step of a blank, which is the same stack with a layer of HfO₂, less this stack's.", "check_against_measurements": "This method missed its check: for six elements, differences between mean shifts were 0.32 V off, where 0.25 was allowed and predicting no change gives 0.44. That supports a large change's direction, and not its size. The other quantities are unchecked. No measured shift was compared for Mo. Measured with Ti alone, in other stacks: about +0.25 V for 1 nm of its oxide (Maeng et al., Applied Physics Letters 96, 082905, 2010).", "limits": "There is no silicon channel, gate metal or fixed charge, and the layer was put at the interface by hand. The potentials have no explicit long-range electrostatics. PET-MAD's energies favour large dipoles more than r²SCAN's do, so it probably exaggerates differences between layers. The slab's free faces can set its gap. The melt's height is fixed by an assumed volume for each oxide, which the added thickness mostly repeats.", "note": "This is one small glass. Its step scatters from glass to glass by 0.6 to 1.2 V, depending on the layer, so only the mean of many is a prediction. A state's shares are as the DFT code divides it among the atoms, and another division would give other shares.", "zero_of_the_shifts": "The blank only adds HfO₂ to HfO₂, which should shift nothing, yet its vacuum step lies 0.26 ± 0.05 V from that of the stack with no layer, for an unknown cause. So the zero of these shifts is unsure by about that much, and those from the blank were mostly more negative than the measured ones. This layer's mean shift is negative from the blank and positive from the stack with no layer, so the calculation doesn't show which way it moves a threshold.", "threshold_shift_of_all_cells_V": {"mean": -0.128, "standard_error": 0.061, "cells": 125, "mean_from_the_stack_with_no_layer": 0.131}, "r2SCAN": {"vacuum_step_hafnia_less_silica_eV": -1.122, "slab_gap_eV": 2.875, "highest_filled_state_shares": {"Si": 0.0, "O": 0.93, "Hf": 0.03, "Mo": 0.0, "Ti": 0.03}, "lowest_empty_state_shares": {"Si": 0.01, "O": 0.34, "Hf": 0.02, "Mo": 0.55, "Ti": 0.08}, "threshold_shift_V": -0.145, "largest_force_left_eV_per_angstrom": 0.148, "dopants": {"Mo": {"effective_coordination_number": 4.09, "oxygen_bond_angstrom": 1.792, "share_of_its_oxygens_on_Si": 0.12, "share_of_its_oxygens_on_Hf": 0.25}, "Ti": {"effective_coordination_number": 4.33, "oxygen_bond_angstrom": 1.856, "share_of_its_oxygens_on_Si": 0.45, "share_of_its_oxygens_on_Hf": 0.27}}, "Si_O_Si_bridges": 41, "oxygens_on_one_Si": 14, "O_O_bonds": 0}, "structure_from_the_learned_potentials": {"cell_angstrom": [10.5, 10.5, 30.0], "elements": "Si O Si O O O O O O Si O O Si O O O Si O O O Si O O O Si O O O O O Si O Si Si Si Si Si Si O O O O O Si Si O O O Si O O Si O Si Si O O Si O Si O O O O Si O O O O O Si O O O O Hf O O O O Hf O O Hf O Hf Hf O O O O O Hf O Hf O Hf O Hf Hf Hf O Hf O Hf O Hf O Hf O O Hf O O Hf O Hf O O O O O O Hf Hf Hf Hf O O O O Hf O O O O O O O O O Hf O O O O O Mo O O Mo O O Ti Ti O O Ti O Ti O O Ti O O O O O Ti O", "tags": "11010110011110111000000011111010111100011100100100101001100110111001000112222112122212121111211211121212221122211211221112111221122222221111221211111111111111111111111111", "positions_angstrom": [[8.984, 5.077, 17.427], [7.92, 3.88, 17.458], [9.562, 9.841, 6.748], [0.256, 8.882, 12.088], [8.583, 8.67, 6.14], [9.114, 2.526, 10.077], [0.425, 1.721, 11.899], [3.155, 3.699, 8.304], [9.185, 4.072, 6.044], [1.991, 5.153, 11.4], [2.535, 0.168, 10.456], [0.042, 0.025, 10.002], [7.687, 8.254, 9.981], [2.905, 9.26, 8.036], [4.131, 8.645, 10.318], [7.164, 7.041, 10.944], [2.785, 9.235, 9.64], [1.441, 1.63, 7.739], [7.373, 2.01, 6.223], [2.531, 6.176, 7.754], [7.741, 3.559, 6.675], [5.068, 5.57, 8.033], [2.299, 7.861, 5.813], [6.284, 1.317, 8.495], [1.164, 1.055, 10.599], [1.528, 2.509, 9.956], [9.304, 8.179, 9.978], [1.584, 6.57, 12.054], [7.879, 0.638, 12.786], [8.574, 0.166, 7.765], [6.812, 0.464, 11.591], [7.752, 3.458, 8.33], [1.453, 8.001, 12.735], [7.541, 2.289, 9.451], [8.1, 6.748, 15.167], [4.402, 4.686, 13.23], [7.122, 0.737, 7.238], [2.515, 6.272, 6.136], [0.587, 4.054, 7.759], [2.836, 8.832, 12.815], [3.015, 4.443, 12.428], [2.991, 5.446, 10.113], [2.121, 0.061, 5.835], [1.067, 1.28, 6.17], [6.606, 6.657, 12.437], [4.037, 5.784, 5.659], [10.129, 0.573, 5.836], [1.471, 8.317, 9.916], [3.575, 5.255, 8.588], [0.416, 9.106, 7.26], [5.658, 5.325, 12.367], [7.108, 8.424, 6.839], [7.806, 6.55, 13.558], [5.492, 5.781, 6.473], [1.964, 9.177, 6.71], [7.208, 9.697, 10.593], [3.996, 9.367, 20.698], [1.657, 3.068, 8.475], [7.347, 8.009, 8.399], [10.021, 3.046, 11.385], [5.622, 7.9, 12.826], [6.373, 9.893, 6.68], [0.856, 7.339, 17.102], [0.537, 4.373, 11.236], [0.088, 8.968, 10.468], [0.985, 2.749, 5.461], [1.237, 5.369, 5.588], [6.767, 1.913, 10.821], [6.233, 7.219, 6.207], [6.572, 4.59, 6.147], [0.334, 4.105, 6.158], [5.321, 0.149, 12.161], [4.177, 5.695, 14.493], [2.293, 8.11, 22.718], [0.53, 3.177, 24.533], [4.042, 6.996, 23.005], [5.787, 5.59, 22.519], [0.589, 1.475, 20.875], [4.091, 1.427, 20.912], [7.546, 0.37, 24.47], [5.689, 10.483, 20.47], [4.038, 3.181, 24.532], [0.536, 0.368, 24.476], [4.035, 1.746, 23.007], [6.666, 6.506, 15.901], [0.542, 6.994, 23.012], [9.344, 5.352, 20.377], [7.533, 3.179, 24.529], [0.547, 4.18, 20.703], [8.842, 8.206, 15.448], [0.426, 9.515, 20.484], [2.44, 3.913, 18.89], [9.284, 4.329, 24.107], [9.326, 9.088, 18.411], [5.915, 5.245, 20.424], [2.28, 0.333, 22.522], [9.253, 0.23, 20.383], [7.644, 0.85, 17.388], [7.403, 2.566, 18.87], [2.284, 4.328, 24.107], [2.284, 0.011, 20.405], [5.785, 2.861, 22.712], [0.636, 8.009, 19.12], [4.034, 5.62, 24.473], [0.532, 1.743, 23.005], [4.048, 8.429, 24.533], [7.39, 7.977, 18.956], [0.276, 6.841, 20.768], [5.787, 4.33, 24.101], [7.541, 8.429, 24.531], [5.792, 8.113, 22.71], [3.959, 7.756, 19.107], [0.423, 9.942, 16.454], [9.285, 5.589, 22.526], [2.35, 5.22, 20.477], [1.933, 0.958, 14.818], [9.295, 9.582, 24.102], [9.295, 8.111, 22.718], [7.423, 1.423, 20.794], [3.038, 8.89, 15.997], [7.545, 9.439, 20.351], [0.546, 8.426, 24.539], [8.709, 6.387, 18.481], [4.013, 2.736, 19.349], [0.714, 2.745, 19.149], [7.537, 1.745, 23.001], [5.794, 9.578, 24.102], [7.761, 4.112, 20.317], [5.056, 3.904, 16.399], [5.789, 0.336, 22.519], [7.533, 5.622, 24.479], [7.541, 6.996, 23.006], [4.038, 0.37, 24.475], [2.283, 2.857, 22.721], [9.29, 0.336, 22.515], [2.278, 5.585, 22.523], [7.632, 6.706, 20.84], [5.507, 9.218, 18.737], [4.093, 6.649, 20.849], [5.705, 3.772, 18.997], [0.536, 5.618, 24.484], [2.293, 9.579, 24.107], [10.186, 4.523, 18.401], [9.284, 2.864, 22.713], [5.577, 1.262, 18.792], [0.746, 2.242, 17.102], [7.263, 2.665, 14.804], [1.406, 8.503, 15.91], [5.858, 6.657, 19.0], [0.991, 7.782, 14.291], [0.48, 1.419, 15.57], [4.77, 3.186, 13.741], [2.207, 6.658, 19.157], [5.514, 2.586, 15.262], [4.982, 5.784, 16.146], [5.2, 0.866, 15.959], [7.123, 8.965, 17.017], [6.044, 0.03, 17.312], [9.354, 1.775, 19.086], [8.794, 9.689, 16.56], [10.31, 2.692, 14.545], [9.206, 0.569, 15.227], [4.476, 9.055, 12.074], [9.117, 5.669, 15.913], [4.055, 6.782, 17.246], [2.305, 9.108, 18.827], [2.38, 1.41, 18.992], [8.904, 3.276, 12.528], [8.58, 2.007, 13.823], [4.076, 4.137, 20.823]]}, "structure_after_r2SCAN": {"cell_angstrom": [10.5, 10.5, 30.0], "elements": "Si O Si O O O O O O Si O O Si O O O Si O O O Si O O O Si O O O O O Si O Si Si Si Si Si Si O O O O O Si Si O O O Si O O Si O Si Si O O Si O Si O O O O Si O O O O O Si O O O O Hf O O O O Hf O O Hf O Hf Hf O O O O O Hf O Hf O Hf O Hf Hf Hf O Hf O Hf O Hf O Hf O O Hf O O Hf O Hf O O O O O O Hf Hf Hf Hf O O O O Hf O O O O O O O O O Hf O O O O O Mo O O Mo O O Ti Ti O O Ti O Ti O O Ti O O O O O Ti O", "tags": "11010110011110111000000011111010111100011100100100101001100110111001000112222112122212121111211211121212221122211211221112111221122222221111221211111111111111111111111111", "positions_angstrom": [[8.703, 4.781, 17.445], [7.63, 3.587, 17.486], [9.562, 9.841, 6.748], [0.254, 8.834, 12.132], [8.583, 8.67, 6.14], [9.08, 2.534, 10.095], [0.398, 1.741, 11.893], [3.155, 3.699, 8.304], [9.185, 4.072, 6.044], [1.964, 5.15, 11.393], [2.498, 0.169, 10.443], [0.003, 0.007, 10.05], [7.668, 8.207, 9.992], [2.905, 9.26, 8.036], [4.105, 8.636, 10.314], [7.14, 6.985, 10.95], [2.757, 9.232, 9.641], [1.441, 1.63, 7.739], [7.373, 2.01, 6.223], [2.531, 6.176, 7.754], [7.741, 3.559, 6.675], [5.068, 5.57, 8.033], [2.299, 7.861, 5.813], [6.284, 1.317, 8.495], [1.131, 1.061, 10.598], [1.502, 2.512, 9.951], [9.284, 8.155, 10.03], [1.613, 6.553, 12.116], [7.882, 0.582, 12.737], [8.574, 0.166, 7.765], [6.781, 0.42, 11.564], [7.752, 3.458, 8.33], [1.46, 7.985, 12.811], [7.52, 2.29, 9.454], [7.924, 6.524, 15.206], [4.348, 4.562, 13.174], [7.122, 0.737, 7.238], [2.515, 6.272, 6.136], [0.587, 4.054, 7.759], [2.832, 8.841, 12.817], [2.967, 4.337, 12.359], [2.964, 5.466, 10.104], [2.121, 0.061, 5.835], [1.067, 1.28, 6.17], [6.533, 6.563, 12.423], [4.037, 5.784, 5.659], [10.129, 0.573, 5.836], [1.443, 8.315, 9.917], [3.575, 5.255, 8.588], [0.416, 9.106, 7.26], [5.591, 5.227, 12.309], [7.108, 8.424, 6.839], [7.684, 6.387, 13.582], [5.492, 5.781, 6.473], [1.964, 9.177, 6.71], [7.158, 9.651, 10.577], [3.702, 9.032, 20.715], [1.657, 3.068, 8.475], [7.347, 8.009, 8.399], [9.99, 3.06, 11.394], [5.566, 7.813, 12.82], [6.373, 9.893, 6.68], [0.655, 7.352, 17.028], [0.492, 4.394, 11.227], [0.072, 8.947, 10.517], [0.985, 2.749, 5.461], [1.237, 5.369, 5.588], [6.739, 1.879, 10.816], [6.233, 7.219, 6.207], [6.572, 4.59, 6.147], [0.334, 4.105, 6.158], [5.312, 0.116, 12.183], [4.083, 5.563, 14.43], [1.981, 7.751, 22.727], [0.218, 2.817, 24.542], [3.73, 6.637, 23.013], [5.475, 5.23, 22.528], [0.268, 1.114, 20.885], [3.782, 1.093, 20.924], [7.234, 0.01, 24.479], [5.374, 10.157, 20.472], [3.726, 2.821, 24.54], [0.224, 0.008, 24.484], [3.723, 1.386, 23.015], [6.482, 6.297, 15.924], [0.23, 6.634, 23.02], [9.037, 5.023, 20.39], [7.221, 2.82, 24.538], [0.223, 3.817, 20.722], [8.65, 7.972, 15.53], [0.111, 9.158, 20.496], [2.121, 3.594, 18.909], [8.972, 3.97, 24.115], [8.948, 8.773, 18.519], [5.586, 4.922, 20.431], [1.968, -0.026, 22.53], [8.947, -0.126, 20.377], [7.342, 0.541, 17.465], [7.095, 2.259, 18.899], [1.971, 3.969, 24.115], [1.969, -0.322, 20.433], [5.473, 2.502, 22.72], [0.342, 7.689, 19.097], [3.722, 5.261, 24.481], [0.219, 1.384, 23.013], [3.736, 8.069, 24.542], [7.065, 7.673, 18.993], [0.031, 6.465, 20.759], [5.474, 3.971, 24.109], [7.229, 8.07, 24.54], [5.48, 7.754, 22.718], [3.653, 7.447, 19.103], [0.027, 9.807, 16.81], [8.972, 5.23, 22.534], [2.002, 4.918, 20.462], [1.451, 0.071, 14.928], [8.982, 9.222, 24.111], [8.983, 7.752, 22.726], [7.112, 1.096, 20.779], [2.928, 8.891, 16.347], [7.207, 9.1, 20.421], [0.234, 8.067, 24.547], [8.424, 6.085, 18.499], [3.691, 2.425, 19.383], [0.401, 2.411, 19.172], [7.225, 1.386, 23.009], [5.482, 9.219, 24.11], [7.456, 3.79, 20.333], [4.87, 3.723, 16.346], [5.477, -0.023, 22.528], [7.22, 5.262, 24.487], [7.229, 6.637, 23.014], [3.726, 0.01, 24.483], [1.971, 2.498, 22.73], [8.978, -0.023, 22.523], [1.966, 5.226, 22.532], [7.32, 6.37, 20.848], [5.224, 8.901, 18.746], [3.764, 6.315, 20.838], [5.389, 3.452, 19.016], [0.224, 5.259, 24.492], [1.981, 9.219, 24.115], [9.899, 4.211, 18.415], [8.972, 2.504, 22.722], [5.243, 0.947, 18.782], [0.548, 1.975, 17.065], [7.175, 2.614, 14.785], [1.302, 8.626, 15.993], [5.546, 6.325, 19.007], [1.049, 7.794, 14.377], [0.16, 1.036, 15.642], [4.711, 3.055, 13.673], [1.907, 6.326, 19.082], [5.41, 2.445, 15.224], [4.784, 5.599, 16.123], [5.049, 0.736, 15.906], [6.813, 8.705, 17.009], [5.727, -0.237, 17.289], [9.061, 1.446, 19.088], [8.504, 9.431, 16.666], [10.25, 2.322, 14.489], [8.9, 0.388, 15.341], [4.464, 9.014, 12.072], [8.885, 5.387, 15.937], [3.801, 6.567, 17.194], [2.005, 8.793, 18.893], [2.061, 1.086, 19.024], [8.872, 3.288, 12.55], [8.476, 1.978, 13.772], [3.741, 3.819, 20.839]]}, "run_times": ["melt and quench of 2 cells with the learned potential PET-MAD, 64 runs (170 atoms): 2,052 to 5,872 s each on 4 vCPUs (AMD EPYC, Intel Xeon).", "r²SCAN relaxation, 127 runs (170 atoms): 117 to 719 s each on 16 vCPUs (AMD EPYC, Intel Xeon).", "HSE06 single point, 4 runs (170 atoms): 478 to 1,026 s each on 16 vCPUs (AMD EPYC, Intel Xeon)."]}